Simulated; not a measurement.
{"formula": "CaY2Pt9", "space_group": "R-3m", "property": "electric field gradients and quadrupole couplings", "method": {"name": "r²SCAN", "program": "dft", "known_error": "These runs use's own PAW data, which differ from the ground state's."}, "notes": ["The gradients are for atoms at rest. Vzz is the tensor's principal value of largest size. A coupling is the size of eQVzz/h, for the isotope's tabulated quadrupole moment Q (Stone, IAEA, INDC(NDS)-0833, 2021). A site's number counts its element's sites in the structure's order.", "Spin–orbit coupling is left out, which can move the gradients at and beside Pt. In our tests it moved some heavy elements' by next to nothing, and Bi's in Bi₂Se₃ by over half."], "caution": "Some of these results are doubtful; see the notes after them.", "structure": {"cell": {"a": 5.385, "c": 26.368}, "sites": [["Ca", "3a", 0, 0, 0], ["Y", "6c", 0, 0, 0.1391], ["Pt", "3b", 0, 0, 0.5], ["Pt", "6c", 0, 0, 0.3327], ["Pt", "18h", 0.1643, 0.8357, 0.2481]], "relaxed_in": "r²SCAN", "starting_structure": "a calculated one from the Alexandria database"}, "values": {"sites": {"Ca": {"Vzz_1e21_V_per_m2": 3.81, "asymmetry": 0.0, "isotope": "43Ca", "quadrupole_coupling_size_MHz": 3.76, "highest_NQR_line_MHz": 0.806}, "Y": {"Vzz_1e21_V_per_m2": 2.14, "asymmetry": 0.0}, "Pt1": {"Vzz_1e21_V_per_m2": -21.7, "asymmetry": 0.0, "Vzz_axis": "along c"}, "Pt2": {"Vzz_1e21_V_per_m2": -10.9, "asymmetry": 0.0, "Vzz_axis": "along c"}, "Pt3": {"Vzz_1e21_V_per_m2": -21.7, "asymmetry": 0.66, "Vzz_axis": "at 32° to its shortest bond (to Pt)"}}}, "ground_state": {"method": "r²SCAN", "program": "dft", "energy_above_hull_meV_per_atom": 46, "magnetic_order": "none"}, "notes_on_the_results": {"notes": ["By Löwdin's projections in the DFT code, Pt1's d orbitals hold 8.94 electrons, and dxy + dx²−y² − (dxz + dyz)/2 − dz² is +0.17, with z along the axis of Vzz; Pt2's d orbitals hold 9.09 electrons, and dxy + dx²−y² − (dxz + dyz)/2 − dz² is +0.23, with z along the axis of Vzz; Pt3's d orbitals hold 8.97 electrons, and dxy + dx²−y² − (dxz + dyz)/2 − dz² is +0.12, with z along the axis of Vzz. These counts move charge from anions to cations, so they compare only between sites with like neighbours, and to about 0.03 electron. A positive imbalance makes Vzz more positive, but uneven p orbitals, which aren't counted, often outweigh it.", "The gradient at Pt1, Pt2 and Pt3 is what is left of large parts that cancel.", "At Ca and Y, a coarser mesh of k-points may change the gradient by up to a quarter, or by 0.04 × 10²¹ V/m² where it is small.", "We haven't compared a gradient at Pt1, Pt2 and Pt3 with measurement, so the known error doesn't cover it."]}, "run_times": {"this_property": ["r²SCAN single point with electric field gradients (12 atoms, 864 k-points): 96 s on 4 vCPUs (Intel Xeon).", "r²SCAN single point with electric field gradients on a coarser k-mesh as a check (12 atoms, 500 k-points): 72 s on 4 vCPUs (Intel Xeon).", "r²SCAN single point (12 atoms, 500 k-points): 46 s on 4 vCPUs (Intel Xeon).", "Together these used 14 vCPU-minutes."]}}